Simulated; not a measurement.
{"formula": "MgZr5Zn6", "space_group": "Immm", "property": "optical response and colour of a metal", "method": {"name": "r²SCAN", "program": "dft", "known_error": "In our tests on 21 metals, its reflectance near 633 nm missed the measured one by 4 percentage points in the median, but by 19 to 28 in copper, TiN and AuAl₂, and in an earlier test by 38 in VN."}, "notes": ["The spectrum is that of independent particles, without local fields or spin–orbit coupling. The free electrons' damping isn't calculated, but taken as 0.1 eV. The transitions between bands are smeared by 0.1 eV, and their lifetimes, which would smooth peaks and dips, are left out.", "A reflectance is a flat surface's at normal incidence, and the colour is that of its mirror reflection in daylight. They and ε are means over polarisations. The film is free-standing and has that mean ε, and the sunlight is AM1.5G. The sphere is far smaller than the wavelength, and a value for a range is a mean over photon energy.", "The lowest plasmon is taken as the first energy at which ε₁ rises through zero with an ε₂ under 2, or under 5 if that zero is sharp. The strongest peak of energy loss can lie far higher. Over 8 eV ε₁ often grazes zero, so the plasmon can be many eV wide, and another zero could have counted. Its energy hasn't been tested against measurement."], "structure": {"cell": {"a": 4.63, "b": 6.687, "c": 14.059}, "sites": [["Mg", "2a", 0, 0, 0], ["Zr", "2d", 0.5, 0, 0.5], ["Zr", "4i", 0, 0, 0.333], ["Zr", "4j", 0.5, 0, 0.1639], ["Zn", "4h", 0, 0.2577, 0.5], ["Zn", "8l", 0, 0.2455, 0.1651]], "relaxed_in": "r²SCAN", "starting_structure": "a calculated one from the Alexandria database"}, "values": {"unscreened_plasma_energy_of_free_electrons_eV": 2.48, "least_unscreened_plasma_energy_over_polarisations_eV": 1.99, "polarisation_of_plasmon_and_onset": "along a", "lowest_plasmon_eV": 14.83, "interband_onset_eV": null, "reflectance_percent": {"450 nm": 53, "550 nm": 54, "633 nm": 55, "650 nm": 56}, "permittivity_at_633_nm": {"ε1": 1.9, "ε2": 24}, "interband_ε2": {"0.5 eV": 43, "0.75 eV": 40, "1 eV": 29, "1.25 eV": 26, "1.5 eV": 29, "2 eV": 23, "3 eV": 14, "5 eV": 6.4}, "colour_CIELAB": {"L*": 79, "a*": 0, "b*": 2, "C*": 2}, "sunlight_absorbed_by_an_opaque_piece_percent": 44, "daylight_through_a_10_nm_film_percent": 21, "width_of_hyperbolic_range_eV": 0.0, "absorption_of_a_small_sphere_in_water_um2_per_um3": {"400 to 700 nm": 14, "700 to 1350 nm": 4.3}, "mean_interband_ε2_from_800_to_2500_nm": 32}, "ground_state": {"method": "r²SCAN", "program": "dft", "energy_above_hull_meV_per_atom": 29, "magnetic_order": "none"}, "notes_on_the_results": {"notes": ["The free electrons' plasma energy is 2.48 eV (2.9 along a, 2.4 along b and 2.0 along c). The plasmon is given for light polarised along a, where the crystal conducts best. That polarisation's ε₁ first rises through zero at 0.51 eV, but with an ε₂ of 39 that is too damped to count as a plasmon. The lowest zero that is sharp, or has little loss, is the plasmon at 14.83 eV.", "Up to 8 eV, the mean ε₂ of the transitions between bands has a local peak of 9.5 at 5.9 eV. For light polarised along a, the ε₂ of the transitions between bands is already over 1 at 0.3 eV, the lowest energy that is looked at, so no onset is given. A clear window, in which it stays under 1 just above the plasmon, is looked for only where the plasmon lies under 5 eV.", "At 633 nm, by axis, ε is 4.0 + 25i along a, 3.2 + 25i along b and −1.5 + 21i along c.", "Between 0.5 and 5 eV, a small sphere of it in water absorbs with its most prominent peak at 4.80 eV, where its cross-section for each volume is 67 μm² per μm³ and ε is −1.6 + 6.9i for the polarisation that absorbs most. The sphere's plasmon needs ε₁ near −3.5 and a small ε₂.", "From 2.15 eV to 2.63 eV, ε₁ is negative for one polarisation and positive for another, and that is the widest of several such stretches. But to count as hyperbolic it has to be larger in size than ε₂ in both, and no such range is 0.05 eV wide. Within that stretch it comes nearest at 2.40 eV, where ε is 2.0 + 20i along a, −2.8 + 20i along b and −1.2 + 17i along c."]}, "run_times": {"this_property": ["r²SCAN single point with independent-particle optics (12 atoms, 320 k-points, 160-point k-mesh for the optics, 161 bands, k·p interpolation between the k-points): 1.7 min on 4 vCPUs (AMD EPYC)."]}}